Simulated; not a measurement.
{"formula": "TaCrSi", "space_group": "Pnma", "property": "Bader charges", "method": {"name": "r²SCAN, with Bader's analysis of the density", "program": "our DFT code", "known_error": "In our tests on over 100 crystals, our DFT code's and VASP's mean charges of an element differed by 0.01 e in the median, and by about 0.3 e at most, in perchlorates, where our DFT code's match a calculation with all the electrons."}, "notes": ["A Bader charge is not an oxidation state: in a salt it's usually smaller, and in an alloy it also counts how the atoms share the space.", "Our own script averages the atoms' charges, and gives any maximum of the density on a bond between two like atoms of a non-metal or metalloid to those atoms.", "Electrons between the atoms, as in an electride, count as an atom's unless the density has a maximum there.", "The values leave out spin–orbit coupling.", "The remaining notes are on the crystal's structure and ground state.", "r²SCAN can give a metal moments that are too large, or that the real one lacks, and can choose the wrong order."], "values": {"mean_charges_e": {"Ta": 1.0, "Cr": 0.41, "Si": -1.4}, "mean_basin_volumes_Å3": {"Ta": 15.0, "Cr": 11.3, "Si": 16.9}}, "structure": {"cell": {"a": 6.246, "b": 3.675, "c": 7.53}, "sites": [["Ta", "4c", 0.0343, 0.25, 0.1731], ["Cr", "4c", 0.1383, 0.25, 0.5549], ["Si", "4c", 0.2597, 0.25, 0.8639]], "relaxed_in": "r²SCAN", "starting_structure": "a calculated one from the Alexandria database"}, "ground_state": {"method": "r²SCAN", "program": "our DFT code", "energy_above_hull_meV_per_atom": 0, "magnetic_order": "antiferromagnetic"}, "run_times": {"this_property": ["Our DFT code, r²SCAN single point with Bader charges (12 atoms, 500 k-points, spin-polarised): 69 s on 16 vCPUs (AMD EPYC)."]}}